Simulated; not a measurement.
{"formula": "CrP4", "space_group": "C2/c", "property": "sound speeds, the Debye temperature, and rough estimates of the thermal conductivity", "method": {"name": "Christoffel's equation for sound, starting from the crystal as relaxed in BEEF-vdW", "program": "VASP 6.6.1", "run_in": "BEEF-vdW", "by_quantity": ["Debye temperature, longitudinal speed of sound, transverse speed of sound: BEEF-vdW, from the elastic constants"], "in_general": "The elastic constants, from strained cells in the ground state's own method, give the speeds and the Debye temperature. Cahill's model gives the conductivity of a glass, and Slack's formula a rough one for the crystal, with no scattering calculated and the anharmonicity guessed from Poisson's ratio. In our test on 51 measured crystals, with r²SCAN's elastic constants, Slack's was typically off by a factor of 2.6, either way. The ground state's own program gives the stresses. Our own scripts fit the elastic constants to them, and apply the published formulas."}, "caution": "Some of these results are doubtful; see the notes after them.", "structure": {"cell": {"a": 5.208, "b": 10.79, "c": 5.773, "beta": 110.62}, "sites": [["Cr", "4e", 0, 0.062, 0.25], ["P", "8f", 0.2266, 0.2793, 0.8098], ["P", "8f", 0.2275, 0.4116, 0.3223]], "relaxed_in": "BEEF-vdW", "starting_structure": "a calculated one from the Materials Project"}, "values": {"longitudinal_sound_speed_of_a_polycrystal_in_km/s": 7.35, "shear_sound_speed_of_a_polycrystal_in_km/s": 4.76, "Debye_mean_of_the_sound_speeds_in_km/s": 5.05, "highest_sound_speed_in_any_direction_in_km/s": 9.16, "lowest_sound_speed_in_any_direction_in_km/s": 3.38, "acoustic_impedance_of_a_polycrystal_in_MRayl": 28.3, "Debye_temperature_from_the_elastic_constants_in_K": 608, "least_lattice_thermal_conductivity_at_300_K_by_Cahill's_model_in_W/(m_K)": 1.23, "lattice_thermal_conductivity_at_300_K_by_Slack's_formula_in_W/(m_K)": null}, "notes_on_the_results": {"notes": ["Sound, from the elastic constants by VASP's BEEF-vdW: in a polycrystal 7.35 km/s lengthwise and 4.76 in shear, from a bulk modulus of 91.7 GPa, a shear modulus of 87.1 GPa and a density of 3.85 g/cm³. Its acoustic impedance is 28.3 MRayl.", "The three waves' speeds in km/s are 8.78, 6.11 and 4.47 along a; 8.21, 6.13 and 3.38 along b; 6.10, 4.85 and 3.64 along c. Over all directions they range from 3.38 to 9.16.", "Debye temperature: 608 K, from a mean speed of 5.05 km/s, which is over the single crystal's directions and weights the slowest waves most.", "Cahill's model gives 1.23 W/(m K) at 300 K for the conductivity that its lattice would have as a glass, which is roughly the least that it could have.", "In BEEF-vdW it is a metal, whose electrons carry and scatter heat, so Slack's estimate is left out.", "The constants are rough, as the moments change abruptly under strain."], "on_the_method": {"caveats": ["The constants are rough, as the moments change abruptly under strain."]}}, "run_times": {"this_calculation": ["The learned potential PET-OMat, finite-difference Hessian to precondition DFT's relaxation, 10 runs (10 atoms): 9 to 12 s each on 4 vCPUs (AMD EPYC), summing to 1.8 min.", "VASP, BEEF-vdW relaxation in a fixed cell for the elastic constants, 10 runs (10 atoms, 1,210 k-points, spin-polarised): from 20 min (2 steps) to 1.9 h (5 steps) on 16 vCPUs, summing to 9.9 h.", "Together these used 159 vCPU-hours."]}}